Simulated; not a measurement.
{"formula": "TiO2", "space_group": "I4_1/amd", "property": "point defect", "of": {"defect": "interstitial C"}, "method": {"name": "HSE06 supercell at one k-point, with the atoms relaxed from where r²SCAN left them after a search in PBEsol, and corrected for its size, with r²SCAN's changes of energy in a larger supercell of 144 atoms", "program": "VASP 6.6.1, with our DFT code for the band gap and the permittivities, and pydefect 0.10.1 for the correction", "known_error": "This sort of defect wasn't checked systematically, but donors' levels deeper than 0.1 eV were 0.3 eV from measured ones on average, and anion vacancies' 0.5 eV; those tests had no larger supercell and no relaxation in the hybrid. This method failed a later check on impurities of many sorts, though it would have passed without the cases in Ge. It missed 11 of 52 measured levels, and we allowed at most a fifth. With each missed one put at a band edge, it was off by 17% of the gap on average, and a guess of mid-gap by 24%. That leaves out 54 more, which it hadn't settled or hadn't been run for. Of the 33 in hosts other than Ge it missed 2, and was off by 9%, against that guess's 24%."}, "notes": ["Charges from +4 to 0 were calculated, in a supercell of 72 atoms whose images lie 9.6 Å apart. There, at one mean-value k-point, away from Γ, VASP relaxed 22 defect structures with PBEsol, and then, with r²SCAN, the best at each charge that the defect held. A relaxation stops, often at its first step in the second functional, once it is predicted to gain under 4 meV more in the first or 8 meV in the second, and that gain is counted. One that runs out of steps may have up to 50 meV left. The size correction (after Kumagai and Oba) uses a static permittivity of 27 to 57 by axis.", "Each charge's spin was chosen at a k-point that splits degenerate levels, and in PBEsol unless another came close there, so a higher one may be the true one. Only its likeliest places were calculated, so a lower one may have been missed. Only the nearest neighbours are listed, so longer bonds may be left out.", "In such a compound of Ti, HSE06's gap may be too wide as well as too narrow, and the levels' depths err with it.", "The remaining notes are on the crystal's structure and ground state.", "The gap in r²SCAN is typically 20 to 30% too narrow, by our tests."], "caution": "Some of these results are doubtful; see the notes after them.", "structure": {"origin_choice": 2, "cell": {"a": 3.778, "c": 9.583}, "sites": [["Ti", "4a", 0, 0.75, 0.125], ["O", "8e", 0, 0.25, 0.0823]], "relaxed_in": "r²SCAN", "starting_structure": "a measured one from the Crystallography Open Database"}, "values": {"host_band_gap_eV": 3.67, "stable_charges": null, "transition_levels": [{"charges": "+4/+2", "above_valence_band_eV": 3.43, "below_conduction_band_eV": 0.23}, {"charges": "+2/+1", "above_valence_band_eV": null, "below_conduction_band_eV": null}, {"charges": "+1/0", "above_valence_band_eV": null, "below_conduction_band_eV": null}]}, "ground_state": {"method": "r²SCAN", "program": "our DFT code", "energy_above_hull_meV_per_atom": 0, "magnetic_order": "none"}, "notes_on_the_results": {"notes": ["VASP then relaxed the perfect cell and six of the defect's structures in HSE06, on the same lattice. The perfect cell's atoms moved by up to 0.01 Å, which gained 0.03 eV, and the defect's structures were given the same moves beforehand. The valence-band top is the perfect cell's highest level, moved by r²SCAN's step from its k-point to the true top. The gap of 3.67 eV is HSE06's by our DFT code on r²SCAN's structure, plus the 0.03 eV by which relaxing widened it at the cell's k-point.", "With r²SCAN, VASP also relaxed the states that are stable or nearly so in a larger supercell, of 144 atoms whose images lie 12.2 Å apart, and corrected them likewise. That changed their energies by +0.27 eV at +4, +0.18 eV at +3, +0.03 eV at +2, +0.04 eV at +1 and 0.00 eV at 0. HSE06 wasn't run in that cell, and its energies at those charges are given the same changes. A still larger cell might move a level by up to as much again, either way.", "As the Fermi level rises through the gap, the defect's charge seems to go from +4 to +2, then +1, then 0. (+4/+2) lies 3.43 eV above the valence-band top and 0.23 eV below the conduction-band bottom. It takes more than one electron at once (negative U), and there the charge +3 lies 0.11 eV higher. (+2/+1) isn't settled: at a charge of +1, its electron might trap itself in so polar a crystal, and no distortion that would trap it was calculated. (+1/0) isn't settled: at a charge of +1, its electron might trap itself in so polar a crystal, and no distortion that would trap it was calculated. It isn't known whether the defect can turn negative.", "Counting from the valence-band top, the study from r²SCAN's energies, in HSE06's gap of 3.64 eV on r²SCAN's structure, has (+4/+2) at 3.25 eV; (+2/0) unsettled at 3.48 eV.", "At a charge of +2, it has 2 O at 1.28 Å, and one Ti atom has moved 0.9 Å away from it. At a charge of +4, it has 3 O at 1.29 Å, and 3 O atoms have moved 0.6 to 0.8 Å towards it.", "At a charge of 0 it can rearrange, but the best such structure that was found misses being stable by 0.19 eV where it comes nearest: it has 2 O at 1.40 to 1.43 Å, and one O atom has moved 0.8 Å towards it.", "The defect's own relaxation in HSE06 gained 0.06 eV at +4, 0.07 eV at +3, 0.03 eV at +2, 0.05 eV at +1 and 0.07 eV at 0.", "The following capture's numbers are only for information, and aren't settled, since one of its two states isn't counted as stable. At a charge of +2 the defect can capture a hole from the valence-band top, which frees 3.33 eV. The atoms then rearrange, by 14.2 amu^½ Å in mass-weighted distance, and give 3.41 eV to phonons, which is more than that, so it gives off no light. Of that relaxation, 0.26 eV is the correction for the cell's size, mostly for the ions' polarisation beyond it. The motion and its forces are only those within the cell. An atom moves by 1.5 Å or more, so that distance is too long if a like site lies nearer. By the forces that set off that motion, the phonons' mean energy is 52 meV, and so the Huang–Rhys factor is 65. The two states' parabolas cross 0.00 eV up, which is the classical barrier to capture without light. Any error in HSE06's gap passes into these energies. This capture is at the level (+3/+2), 3.33 eV above the valence-band top and 0.34 eV below the conduction-band bottom. That isn't among the levels above, since the state at a charge of +3 misses being stable by 0.11 eV where it comes nearest. In that state, with one unpaired electron and 88% of the atoms' spin on one Ti, it has 3 O at 1.29 Å, and 3 O atoms have moved 0.7 to 0.8 Å towards it.", "These further numbers aren't settled. By HSE06's own states, at +4, +3, +2, +1 and 0, the metastable (+1/0) lies 0.30 eV below the conduction-band bottom, and (+2/+1) lies 0.46 eV inside the conduction band.", "The functionals r²SCAN and DD-RSH-CAM agree that this defect can turn positive (a donor level), but not on its charges: in r²SCAN it is stable at a charge of +4, +2 and 0; in DD-RSH-CAM at +4, +3, +2 and 0. A level counts here however deep it is, and needn't dope the crystal. Further charges may be stable in each. The defect has no settled list of charges in HSE06. Of the levels that can be compared, (+4/+2) differs most: r²SCAN and HSE06 put it 89% and 93% of the way up their gaps, and differ by 4% of the gap. Levels that aren't settled in HSE06 are left out of this comparison, and the functionals may differ more on those. These results aren't independent: each hybrid starts from r²SCAN's structures and spins and tries no other charge, and r²SCAN takes HSE06's band edges.", "Across a series of dopants between the atoms in this crystal, r²SCAN, HSE06 and DD-RSH-CAM mostly agree on the trend of the levels that all three give as values. Among 14 dopants, 55 pairs of those levels have the same charges and lie at least 5% of the gap apart in some functional, and all three put 48 of these pairs in the same order. That leaves out any level that one of them doesn't settle, on which they may agree less. On whether a dopant can turn positive, negative, both or neither anywhere in the gap, they agree for 9 of the 9 whose stable charges all three give."]}, "run_times": {"this_property": ["Our DFT code, r²SCAN single point (6 atoms, 147 k-points): 3 s on 4 vCPUs (AMD EPYC).", "Our DFT code, HSE06 single point with band energies (6 atoms, 147 k-points, bands at 5 k-points): 23 s on 16 vCPUs (AMD EPYC).", "Our DFT code, r²SCAN single point with band energies (6 atoms, 243 k-points, bands at 4 k-points): 7 s on 4 vCPUs (AMD EPYC).", "Our DFT code, r²SCAN DFPT Γ-point phonons, permittivity and Born charges with their ground state (6 atoms, 200 k-points, further k-points of its own for the field's response): 23 s on 4 vCPUs (Intel Xeon).", "pydefect, finite-size charge corrections, 38 runs: 2 to 9 s each on 4 vCPUs (AMD EPYC), summing to 2.0 min.", "Its runs, timed or not, include those on the perfect crystal, and the semilocal search for the defect's structures."]}}